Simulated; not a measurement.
{"formula": "HfTi2Sb", "space_group": "Cmcm", "property": "electron–phonon coupling and superconductivity", "method": {"name": "An attempt at harmonic phonons and their coupling to the electrons by linear response in r²SCAN, without spin–orbit coupling, and then at the isotropic Eliashberg equations, with an assumed μ* of 0.13, the conventional value (arXiv:cond-mat/9604124), which we take at the phonons' root mean square energy", "program": "dft", "known_error": "In our tests on 39 superconductors it gave 0.3 to 5.5 times the measured transition temperature, and typically 1.3 times, on 20 its λ was typically 1.5 times the value inferred from experiment, and a few metals that hardly superconduct, or don't, got transitions of up to 12 K."}, "caution": "Some of these results are doubtful; see the notes after them.", "structure": {"cell": {"a": 3.923, "b": 20.227, "c": 3.957}, "sites": [["Hf", "4c", 0, 0.1991, 0.25], ["Ti", "4c", 0, 0.5541, 0.25], ["Ti", "4c", 0, 0.9466, 0.25], ["Sb", "4c", 0, 0.3431, 0.25]], "relaxed_in": "r²SCAN", "starting_structure": "a calculated one from the Alexandria database"}, "values": {"electron_phonon_coupling_lambda": null, "superconducting_temperature_K": null}, "ground_state": {"method": "r²SCAN", "program": "dft", "energy_above_hull_meV_per_atom": 0, "magnetic_order": "antiferromagnetic"}, "notes_on_the_results": {"notes": ["No value is given. The ground state has moments, which a run in PBEsol didn't keep, and this calculation is of the crystal without them.", "The run's numbers follow all the same. They may be far off.", "The DFT code relaxed the crystal again in r²SCAN, where its volume is 0.7% smaller. Linear response gave its harmonic phonons and their coupling to the electrons, on a mesh that stands for a supercell 12 Å wide. The electrons' smearing of 0.4 eV, with which the phonons were calculated, can hide a weak charge-density wave. For the sums over the Fermi surface, the phonons and their coupling were interpolated onto a much denser mesh.", "Coupling: λ = 0.45, with 0.70 states per eV per atom at r²SCAN's Fermi level. The phonons that couple have a logarithmic mean of 18.4 meV and a root mean square of 22.8 meV, so λ⟨ω²⟩ = 237 meV². That product goes inversely as the mass of the atoms that move, so it weighs light atoms most, and compares the strength of scattering only between crystals of like masses. The highest phonon is 36.6 meV.", "Phonons under 20.9 meV give half of λ. By wavevector, the 43% of the zone that couples most strongly gives half. The three lowest of the 24 branches give 16%. By the atoms that move, Hf gives 0.09, Ti gives 0.26 and Sb gives 0.10.", "Transition: the isotropic Eliashberg equations give 0.77 K with an assumed repulsion of μ* = 0.13 at the phonons' root mean square energy, 1.5 K with 0.10 and 0.33 K with 0.16. McMillan's formula gives 0.93 K, and Allen and Dynes's 0.94 K.", "The anisotropic equations, which let the gap vary over the Fermi surface as it can in a clean crystal, and follow the density of states away from the Fermi level, give 0.94 K. At a quarter of that temperature, the middle 90% of the states at the Fermi level have gaps of 0.083 to 0.176 meV, a spread of 70% of their mean. With a transition under 1 K, that spread is unsure, and isn't among the values.", "The coupling makes the electrons 1 + λ = 1.45 times as heavy, and with that their heat capacity over the temperature is γ = 9.53 mJ/(mol K²) per formula unit. The bands alone give a plasma energy of E = 3.2 eV and a Fermi speed of v = 0.33 × 10⁶ m/s, in the mean over directions. Without defects, the London penetration depth is then ħc√(1 + λ)/E = 74 nm. Mitrović's fit gives a superconducting gap of Δ = 0.117 meV for the isotropic transition, and so a coherence length of ħv/(πΔ(1 + λ)) = 412 nm.", "With an eighth of the points on the mesh for the Fermi surface, λ comes out 7% higher, and the transition 0.4 K higher. That is usually mostly the coarser mesh's own error, and no error bar. The full mesh's density of states is within 3% of the converged one. The phonons' own mesh wasn't refined. The phonons were calculated directly at none of the wavevectors that would double the primitive cell, so an instability there could be missed.", "The remaining notes are on the crystal's structure and ground state.", "Only some starts reach its moments, and DFT often gives such a metal moments that the real one lacks, so this one's may not be real."]}, "run_times": {"this_property": ["r²SCAN single point, 2 runs (8 atoms): 14 s (60 k-points) and 42 s (560 k-points) on 4 vCPUs (Intel Xeon Platinum 8375C).", "r²SCAN relaxation (8 atoms, 240 k-points, 5 steps): 22 s on 4 vCPUs (Intel Xeon 6975P-C).", "r²SCAN DFPT electron–phonon coupling with its ground state, Boltzmann resistivity and Eliashberg equations (8 atoms, 243 k-points, 9-point q-mesh, 4,608-point fine k- and q-mesh): 69 min on 60 vCPUs (AMD EPYC).", "Together these used 69 vCPU-hours."]}}